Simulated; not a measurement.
{"fragment": "CHNH2", "formula": "CH3N", "face": "MnP-type RhSi(011)", "about": "Part of a network of reactions for the thermal atomic layer deposition of RhSi on itself. The slab was cut from the crystal at rev-vdW-DF2's lattice (a = 5.570, b = 3.107, c = 6.393 Å), and is 7.0 Å thick, with its lowest 50% of atoms held and Si outermost. In rev-vdW-DF2 it had the lowest surface energy of 38 endings of 9 low-index faces that aren't polar, each in its smallest cell, at chemical potentials midway between those of the film's equilibria with its two neighbouring solids. In rev-vdW-DF2's tests of this slab with Cl, CO and an adatom, a finer k-mesh than the energies' moved an energy of adsorption by up to 0.02 eV (1.2%), and more held layers by 0.05 eV (3.8%), where the percentages are of those energies' mean size. The film is taken to be this form of the crystal, though it may grow in another, or be amorphous.", "method": "Plane-wave PAW DFT. rev-vdW-DF2 made the structures and vibrations, from starts that learned potentials proposed, and r²SCAN+rVV10, optB88-vdW and RPBE are single points on those structures. optB88-vdW is close kin to rev-vdW-DF2, so their agreement shows little, and RPBE has no dispersion, so it binds large fragments too weakly. A star marks what is adsorbed. Each fragment is alone in its cell on a clean face, where a film that grows is crowded and rough. Energies are electronic, with no zero-point energy unless they say so. The slab is Rh48Si48, with its lowest 48 atoms held, in a cell of 1.58 nm² by 22.5 Å, with a dipole correction. Its k-mesh is 2×2 shifted for structures and 2×2 shifted for energies, which are extrapolated from a Gaussian smearing of 0.2 eV. Each energy had a search for lower electronic states. rev-vdW-DF2's also tested for a magnet, and the other methods have spin only where it found one. Free molecules and solids were relaxed in rev-vdW-DF2 too, in cells and meshes of their own, and each method has one cutoff for them and the slab. Atoms count as bonded within 1.22 times the sum of their covalent radii plus 0.1 Å, and hollows of different stacking aren't told apart. Wavenumbers are with the slab held still, so by the reduced mass the stretch of a bond to one of its atoms is too low, by up to about half where that atom is much the lighter.", "search": "The learned potential PET-MAD relaxed 40 starts, which were made by docking it at random sites. It then tried 16 changes to the lowest. Another learned potential relaxed 96 more starts. DFT relaxed 5 of the proposed structures.", "known_errors": ["Against 9 binding energies of H, O and small molecules on Ru, Rh and Ir, derived from measurements, the mean absolute error was 0.33 eV (29% of the mean size) in rev-vdW-DF2, 0.49 (43%) in r²SCAN+rVV10, 0.33 (29%) in optB88-vdW and 0.29 (25%) in RPBE. In rev-vdW-DF2, all of them were too strong. RPBE's error is mostly that of NH₃ and two alkanes, which it binds too weakly or not at all. In rev-vdW-DF2, 7 differences between them of over 0.2 eV (0.61 on average) were 25% off, and 100% had the right sign. So rev-vdW-DF2 missed our pass mark (0.2 eV and 25%, with differences under 50% off and 85% right in sign). Trends between faces are barely tested. No measured case had a halogen, a precursor or a large ligand, or was on Mo or a compound.", "A random 75 early fragments were searched again, about three times as hard and from another seed. In rev-vdW-DF2 that found a state over 0.1 eV lower (3% of a mean formation energy) in 6 of them, by at most 0.8 eV. The larger ones among them had had about 50 to 65 starts on PET-MAD, where later ones have 112."], "formation_energy_eV": {"reaction": "CH4(g) + NH3(g) → CHNH2* + 2 H2(g)", "rev-vdW-DF2": 1.14, "r²SCAN+rVV10": 1.26, "optB88-vdW": 1.12, "RPBE": 1.8, "range": "0.68 eV, 51% of their mean size (0.14 eV without RPBE)", "signs": "agree"}, "in_rev-vdW-DF2": {"bonded": "C to 1 Si", "bonds_to_the_slab_Å": {"C1–Si(s)": [1.86]}, "own_bonds_Å": {"C1–H2": 1.09, "C1–N3": 1.33, "N3–H4": 1.03, "N3–H5": 1.02}, "bader_charge_e": -0.36, "bader_charges_e": {"C1": -0.11, "H2": 0.06, "N3": -1.12, "H4": 0.41, "H5": 0.4}, "work_function_eV": {"clean": 4.84, "with_it": 4.3}, "largest_move_of_a_slab_atom_Å": 0.16, "poses_and_their_eV_above_it_on_the_structures_mesh": [["C to 1 Si", 0.0], ["C to 1 Rh and 1 Si", 0.02], ["C to 1 Si", 0.03], ["C to 1 Rh and 1 Si; N to 1 Si", 0.04], ["C to 1 Rh and 1 Si; N to 1 Si", 0.08]], "structure_Å": "C1 0.00 0.00 1.74; H2 -0.83 -0.42 2.32; N3 1.20 -0.16 2.28; H4 2.03 0.19 1.77; H5 1.37 -0.83 3.03; Si(s) -0.34 0.92 0.15"}, "run_times": ["a search for a fragment's poses with the learned potential PET-MAD (101 atoms): 162 s on 16 vCPUs (AMD EPYC).", "relaxations with a learned potential, and not DFT (101 atoms): 17 s on one shared H100.", "rev-vdW-DF2 relaxation of a slab, 6 runs (96 to 101 atoms): 34 to 229 s each on 16 vCPUs (AMD EPYC, Intel Xeon).", "rev-vdW-DF2 single point on a slab, with a search for lower electronic states, 4 runs (96 to 101 atoms): 20 to 285 s each on 16 vCPUs (AMD EPYC).", "r²SCAN+rVV10 single point on a slab, with a search for lower electronic states, 2 runs (96 to 101 atoms): 98 to 801 s each on 16 vCPUs (AMD EPYC, Intel Xeon).", "optB88-vdW single point on a slab, with a search for lower electronic states, 2 runs (96 to 101 atoms): 34 to 51 s each on 16 vCPUs (AMD EPYC, Intel Xeon).", "RPBE single point on a slab, with a search for lower electronic states, 2 runs (96 to 101 atoms): 19 to 20 s each on 16 vCPUs (AMD EPYC).", "rev-vdW-DF2 force constants of an adsorbate by finite differences in the DFT code (101 atoms): 588 s on 16 vCPUs (AMD EPYC)."]}